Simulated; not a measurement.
{"formula": "Zr2Ni", "space_group": "C2/m", "property": "relaxed structure and formation energy", "method": {"name": "r²SCAN", "program": "dft", "known_error": "On alloys and other crystals with few anions or none in our tests, it missed measured formation enthalpies by 0.05 eV per atom and volumes by 1.5% on average. Its competing phases and elements may have used any of our builds. Put on one zero, their energies agreed within 0.13 meV per atom in nine of ten, but about one magnetic run in fifty ended in another state."}, "notes": ["A learned potential took the relaxation's first steps, and DFT finished it. No distortion of lower symmetry was looked for, except any that an order of spins or orbitals brings, so the crystal may be unstable against one.", "The hull is built from a list of measured and predicted phases of these elements, in the same method. Most of those were relaxed by a learned potential and then loosely by DFT, which in a few left the potential's cell as it was.", "In our tests the cohesive energies of 22 transition metals missed by 0.4 eV per atom on average, and a compound carries its elements' errors in proportion.", "The states at the Fermi level are averaged over about 0.1 eV.", "A label such as Zr1 counts that element's sites, in the structure's order.", "The formation energy is relative to ω-Zr (lower in r²SCAN than its usual form) and ferromagnetic fcc Ni."], "structure": {"cell": {"a": 10.496, "b": 3.256, "c": 7.935, "beta": 123.75}, "sites": [["Zr", "4i", 0.0759, 0, 0.3565], ["Zr", "4i", 0.3379, 0, 0.9313], ["Ni", "4i", 0.3643, 0, 0.345]], "relaxed_in": "r²SCAN", "before_relaxation": {"source": "a calculated one from the Alexandria database", "space_group": "C2/m", "cell": {"a": 10.483, "b": 3.273, "c": 7.97, "beta": 123.42}, "sites": [["Zr", "4i", 0.0754, 0, 0.3526], ["Zr", "4i", 0.3388, 0, 0.9341], ["Ni", "4i", 0.3637, 0, 0.3466]]}}, "values": {"formation_energy_eV_per_atom": -0.288, "energy_above_hull_meV_per_atom": 16, "cohesive_energy_eV_per_atom": 5.63, "band_gap_eV": 0.0, "states_at_fermi_level_per_eV_per_atom": 0.95, "unenhanced_sommerfeld_coefficient_mJ_per_K2_per_mol_of_atoms": 2.23, "density_g_per_cm3": 7.1, "volume_Å3_per_atom": 18.79, "magnetic_order": "none", "dimensions_of_bonding": 3, "is_polar": false, "nearest_neighbours_Å": {"Ni–Ni": 2.53, "Zr–Ni": 2.61}, "neighbours": {"Zr1": "5 Ni (2 at 2.65, 2 at 2.71 and 1 at 3.08 Å) and 10 Zr at 3.26 to 3.61 Å", "Zr2": "3 Ni (2 at 2.61 and 1 at 3.14 Å, the nearest two 77° apart) and 10 Zr at 2.94 to 3.61 Å", "Ni": "1 Ni at 2.53 Å and 8 Zr (6 at 2.61 to 2.71 and 2 at 3.08 to 3.14 Å)"}, "lowest_mixture_of_other_formulas": [{"formula": "ZrNi", "space_group": "Cmcm", "share_of_atoms": 0.667, "formation_energy_eV_per_atom": -0.456, "structure_is_from": "the Materials Project"}, {"formula": "Zr", "share_of_atoms": 0.333}], "energy_above_that_mixture_meV_per_atom": 16}, "measured": ["Measured on NiZr2 (CuAl2 type, I4/mcm): Sommerfeld coefficient 4.85 mJ/(K²·mol of atoms).", "Measured on Zr2Ni (I4/mcm): band gap 0 eV (a metal, no gap).", "Measured on NiZr2 (I4/mcm): band gap 0 eV (a metal, no gap).", "Measured on NiZr2 (I4/mcm): density 7.234 g/cm³ (single crystal, 293 K).", "Measured on Zr2Ni (I4/mcm): formation enthalpy -93.5 kJ/mol (by direct synthesis calorimetry).", "Measured on Zr2Ni (I4/mcm): formation enthalpy -112 kJ/mol (powder, calorimetry).", "Measured on NiZr2 (I4/mcm): formation enthalpy -93.61 kJ/mol (298 K, direct synthesis calorimetry).", "Measured on Zr2Ni (I4/mcm): volume 18.32 Å³/atom (diffraction).", "Measured on Zr2Ni (I4/mcm): volume 18.47 Å³/atom (diffraction)."], "notes_on_the_results": {"notes": ["Another structure of this formula, a measured one (COD 1539772) in space group I4/mcm, lies 16 meV per atom below the crystal. That structure has a formation energy of −0.305 eV per atom and 18.3 Å³ per atom, and is listed with 6 atoms in its primitive cell. On its own mesh of k-points, that structure's gap is zero in r²SCAN.", "No lower state came from starting with parallel or opposed spins."]}, "run_times": {"relaxation_and_ground_state": ["The learned potential PET-OMat, first guess at the structure, which DFT may not use (6 atoms): 13 s on 4 vCPUs (AMD EPYC).", "r²SCAN single point, 17 runs (6 atoms): from 9 s (300 k-points, light settings) to 32 s (300 k-points, spin-polarised, light settings) on 4 vCPUs (Intel Xeon), summing to 5.9 min.", "r²SCAN single point, 2 runs (12 atoms, 200 k-points, spin-polarised, light settings): 12 s each on 16 vCPUs (AMD EPYC).", "r²SCAN relaxation (6 atoms, 400 k-points, 6 steps): 6 s on 16 vCPUs (AMD EPYC).", "r²SCAN single point with band energies (6 atoms, 400 k-points, bands at 546 k-points): 11 s on 16 vCPUs (Intel Xeon).", "Together these used 35 vCPU-minutes."]}}